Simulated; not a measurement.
{"formula": "ScCl5", "space_group": "P2/m", "property": "effective masses", "method": {"name": "r²SCAN+rVV10 without spin–orbit coupling or phonons, as the bare bands' conductivity masses, averaged over each edge's carriers at 300 K", "program": "The DFT code and BoltzTraP2 26.3.1", "known_error": "We have no test on bands as narrow as its holes', whose masses depend strongly on the functional, and whose real carriers often hop as small polarons, while in our tests the electrons' masses of 12 semiconductors were 8% off HSE06's."}, "notes": ["The layers lie in the ab plane.", "A carrier's mass is the harmonic mean over directions.", "The distance to the next band is the least at one k-point, among the states within 0.1 eV of the edge.", "Coordinates of k are in the reciprocal axes of the conventional cell.", "The remaining notes are on the crystal's structure and ground state.", "The gap of a halide in r²SCAN+rVV10 is typically 25 to 35% too narrow, by our tests."], "caution": "Some of these results are doubtful; see the notes after them.", "structure": {"cell": {"a": 3.658, "b": 4.992, "c": 9.031, "beta": 93.1}, "sites": [["Sc", "1a", 0, 0, 0], ["Cl", "1b", 0, 0.5, 0], ["Cl", "2m", 0.4756, 0, 0.8131], ["Cl", "2n", 0.0828, 0.5, 0.3967]], "relaxed_in": "r²SCAN+rVV10", "starting_structure": "a calculated one from the Alexandria database"}, "values": {"electron_mass_mₑ": 1.3, "electron_masses_by_direction_mₑ": {"along b": 0.77, "along a": 1.1, "normal to the ab plane": 28}, "electron_mass_within_layers_mₑ": 0.9, "electron_density_of_states_mass_mₑ": 2.3, "effective_density_of_conduction_states_at_300_K_per_cm3": 8.6e+19, "conduction_bottom_at": "zone-boundary point k = (0.5, 0, −0.5)", "distance_to_the_next_conduction_band_eV": 0.36, "hole_mass_mₑ": 14, "hole_masses_by_direction_mₑ": {"at 7° from a": 7.3, "at 7° from the normal to the ab plane": 19, "along b": 43}, "hole_mass_within_layers_mₑ": 12, "hole_density_of_states_mass_mₑ": 23, "effective_density_of_valence_states_at_300_K_per_cm3": 2.7e+21, "valence_top_at": "near k = (0.09, 0.08, −0.5)", "distance_to_the_next_valence_band_eV": 0.0}, "ground_state": {"method": "r²SCAN+rVV10", "program": "dft", "energy_above_hull_meV_per_atom": 65, "magnetic_order": "none"}, "notes_on_the_results": {"notes": ["HSE06 puts the valence top near k = (0, 0.25, 0), so the holes' masses may differ from these.", "The remaining notes are on the crystal's structure and ground state.", "The crystal's relaxation began in space group Pm with 6 atoms in the primitive cell, and ended within 0.03 Å of the higher symmetry of space group P2/m."]}, "run_times": {"this_property": ["r²SCAN+rVV10 single point with band energies, 2 runs (6 atoms, 60 k-points): 10 s (bands at 1 k-point) and 15 s (bands at 98 k-points) on 4 vCPUs (Intel Xeon).", "r²SCAN+rVV10 single point with band energies, 4 runs (6 atoms, 60 k-points): from 7 s (bands at 320 k-points) to 12 s (bands at 259 k-points) on 16 vCPUs, summing to 41 s.", "BoltzTraP2, band interpolation and Boltzmann transport (6 atoms, 4 bands, 606 irreducible k-points): 7 s on 4 vCPUs (AMD EPYC).", "Together these used 13 vCPU-minutes."]}}